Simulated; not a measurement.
{"fragment": "RhCl(PF3)2", "formula": "RhP2ClF6", "face": "MnP-type RhSi(011)", "about": "Part of a network of reactions for the thermal atomic layer deposition of RhSi on itself. The slab was cut from the crystal at rev-vdW-DF2's lattice (a = 5.570, b = 3.107, c = 6.393 Å), and is 7.0 Å thick, with its lowest 50% of atoms held and Si outermost. In rev-vdW-DF2 it had the lowest surface energy of 38 endings of 9 low-index faces that aren't polar, each in its smallest cell, at chemical potentials midway between those of the film's equilibria with its two neighbouring solids. In rev-vdW-DF2's tests of this slab with Cl, CO and an adatom, a finer k-mesh than the energies' moved an energy of adsorption by up to 0.02 eV (1.2%), and more held layers by 0.05 eV (3.8%), where the percentages are of those energies' mean size. The film is taken to be this form of the crystal, though it may grow in another, or be amorphous.", "method": "Plane-wave PAW DFT. rev-vdW-DF2 made the structures and vibrations, from starts that learned potentials proposed, and r²SCAN+rVV10, optB88-vdW and RPBE are single points on those structures. optB88-vdW is close kin to rev-vdW-DF2, so their agreement shows little, and RPBE has no dispersion, so it binds large fragments too weakly. A star marks what is adsorbed. Each fragment is alone in its cell on a clean face, where a film that grows is crowded and rough. Energies are electronic, with no zero-point energy unless they say so. The slab is Rh48Si48, with its lowest 48 atoms held, in a cell of 1.58 nm² by 25 Å, with a dipole correction. Its k-mesh is 2×2 shifted for structures and 2×2 shifted for energies, which are extrapolated from a Gaussian smearing of 0.2 eV. Each energy had a search for lower electronic states. rev-vdW-DF2's also tested for a magnet, and the other methods have spin only where it found one. Free molecules and solids were relaxed in rev-vdW-DF2 too, in cells and meshes of their own, and each method has one cutoff for them and the slab. Atoms count as bonded within 1.22 times the sum of their covalent radii plus 0.1 Å, and hollows of different stacking aren't told apart. Wavenumbers are with the slab held still, so by the reduced mass the stretch of a bond to one of its atoms is too low, by up to about half where that atom is much the lighter.", "search": "The learned potential PET-MAD relaxed 112 starts, which were made by bringing the free molecule down onto the face, and as that could put its centre on the slab, 72 more that were docked. It then tried 96 changes to the lowest. Another learned potential relaxed 144 more starts. DFT relaxed 4 of the proposed structures.", "known_errors": ["Against 9 binding energies of H, O and small molecules on Ru, Rh and Ir, derived from measurements, the mean absolute error was 0.33 eV (29% of the mean size) in rev-vdW-DF2, 0.49 (43%) in r²SCAN+rVV10, 0.33 (29%) in optB88-vdW and 0.29 (25%) in RPBE. In rev-vdW-DF2, all of them were too strong. RPBE's error is mostly that of NH₃ and two alkanes, which it binds too weakly or not at all. In rev-vdW-DF2, 7 differences between them of over 0.2 eV (0.61 on average) were 25% off, and 100% had the right sign. So rev-vdW-DF2 missed our pass mark (0.2 eV and 25%, with differences under 50% off and 85% right in sign). Trends between faces are barely tested. No measured case had a halogen, a precursor or a large ligand, or was on Mo or a compound.", "In all 26 whole reactions that were checked against tabulated enthalpies (of metal halides, carbonyls and RuO₄), all four methods put the way from the gaseous precursor to the film too far uphill, by a mean 1.6 to 1.9 eV a molecule (47% to 57% of the mean size). Their spread doesn't show this error, and how it's shared among the steps is unknown.", "A random 75 early fragments were searched again, about three times as hard and from another seed. In rev-vdW-DF2 that found a state over 0.1 eV lower (3% of a mean formation energy) in 6 of them, by at most 0.8 eV. The larger ones among them had had about 50 to 65 starts on PET-MAD, where later ones have 112."], "first_starts_that_became_something_else_on_PET-MAD": {"Rh(PF3)2* + Cl*": 31, "Rh(PF2)(PF3)* + Cl* + F*": 5, "Rh(PClF2)(PF3)* + F*": 1, "Rh(PF2)Cl(PF3)* + F*": 1}, "adsorption_energy_eV": {"reaction": "RhCl(PF3)2(g) → RhCl(PF3)2*", "rev-vdW-DF2": -3.82, "r²SCAN+rVV10": -4.12, "optB88-vdW": -3.88, "RPBE": -2.48, "range": "1.64 eV, 46% of their mean size (0.30 eV without RPBE)", "signs": "agree"}, "formation_energy_eV": {"reaction": "Rh(solid) + HCl(g) + 6 HF(g) + 2 PH3(g) → RhCl(PF3)2* + 6.5 H2(g)", "rev-vdW-DF2": -6.5, "r²SCAN+rVV10": -7.27, "optB88-vdW": -6.9, "RPBE": -4.6, "range": "2.67 eV, 42% of their mean size (0.77 eV without RPBE)", "signs": "agree"}, "desorption": {"about": "Whole, by detailed balance with an ideal gas, assuming that every collision sticks with no barrier, on 15 sites a nm². It may react sooner. The adsorbate's atoms vibrate harmonically on a rigid slab, with imaginary modes and those under 50 cm⁻¹ raised to that, which understates the entropy of what is loosely bound.", "°C": [200, 300, 400], "rev-vdW-DF2_zero_point_change_on_adsorbing_eV": -0.01, "free_energy_of_adsorption_at_10_Pa_eV": {"rev-vdW-DF2": [-2.41, -2.13, -1.85], "r²SCAN+rVV10": [-2.72, -2.43, -2.16], "optB88-vdW": [-2.47, -2.19, -1.91], "RPBE": [-1.07, -0.79, -0.51]}, "log10_rate_constant_per_s": {"rev-vdW-DF2": [-22.0, -15.1, -10.3], "r²SCAN+rVV10": [-25.3, -17.8, -12.6], "optB88-vdW": [-22.7, -15.6, -10.7], "RPBE": [-7.8, -3.4, -0.3], "range": [17.5, 14.4, 12.3], "range_without_RPBE": [3.3, 2.7, 2.3]}}, "in_rev-vdW-DF2": {"bonded": "Rh to 2 Rh and 2 Si; Cl to 1 Si", "bonds_to_the_slab_Å": {"Rh1–Si(s)": [2.27, 2.61], "Rh1–Rh(s)": [2.8, 2.82], "Cl2–Si(s)": [2.2]}, "own_bonds_Å": {"Rh1–Cl2": 2.64, "Rh1–P4": 2.21, "F3–P4": 1.58, "P4–F5": 1.58, "P4–F6": 1.58, "Rh1–P8": 2.2, "F7–P8": 1.58, "P8–F9": 1.58, "P8–F10": 1.58}, "bader_charge_e": -1.01, "bader_charges_e": {"Rh1": -0.4, "Cl2": -0.65, "F3": -0.8, "P4": 2.41, "F5": -0.79, "F6": -0.81, "F7": -0.79, "P8": 2.42, "F9": -0.8, "F10": -0.81}, "work_function_eV": {"clean": 4.84, "with_it": 5.18}, "d_band_centre_of_the_bonded_atoms_when_clean_eV": -2.06, "largest_move_of_a_slab_atom_Å": 0.24, "wavenumbers_cm-1": "18 27 30 34 37 53 67 83 97 135 167 169 177 189 224 261 261 270 336 345 348 356 475 490 785 806 808 812 820 840", "structure_Å": "Rh1 0.00 0.00 1.73; Cl2 -0.68 -2.47 2.35; F3 2.82 -1.26 2.88; P4 1.88 0.02 2.89; F5 1.82 0.22 4.45; F6 2.99 1.11 2.59; F7 -1.26 1.25 4.48; P8 -1.48 1.11 2.92; F9 -2.98 0.62 2.97; F10 -1.75 2.64 2.61; Rh(s) 1.03 -0.71 -0.80; Rh(s) -1.58 0.25 -0.57; Si(s) -0.89 -1.95 0.23; Si(s) 0.45 1.53 0.11"}, "run_times": ["a search for a fragment's poses with the learned potential PET-MAD (106 atoms): 1,248 s on 16 vCPUs (AMD EPYC).", "relaxations with a learned potential, and not DFT (106 atoms): 26 s on one shared H100.", "rev-vdW-DF2 relaxation of a slab, 5 runs (96 to 106 atoms): 34 to 599 s each on 16 vCPUs (AMD EPYC, Intel Xeon).", "rev-vdW-DF2 single point on a slab, with a search for lower electronic states, 3 runs (96 to 106 atoms): 30 to 302 s each on 16 vCPUs (AMD EPYC).", "r²SCAN+rVV10 single point on a slab, with a search for lower electronic states, 2 runs (96 to 106 atoms): 138 s each on 16 vCPUs (AMD EPYC).", "optB88-vdW single point on a slab, with a search for lower electronic states, 2 runs (96 to 106 atoms): 26 to 32 s each on 16 vCPUs (AMD EPYC).", "RPBE single point on a slab, with a search for lower electronic states, 2 runs (96 to 106 atoms): 19 to 25 s each on 16 vCPUs (AMD EPYC).", "rev-vdW-DF2 force constants of an adsorbate by finite differences in the DFT code, 2 runs (106 atoms): 666 to 1,617 s each on 16 vCPUs (AMD EPYC, Intel Xeon)."]}